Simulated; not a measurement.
{"formula": "Nb2O5", "space_group": "P1", "property": "point defect", "of": {"defect": "S on O's site", "site": ["O", "1a", 0.6228, 0.4037, 0.85]}, "method": {"name": "HSE06 supercell at one k-point, with the atoms held where r²SCAN left them after a search in PBEsol, and corrected for its size", "program": "VASP 6.6.1, with our DFT code for the band gap and the permittivities, and pydefect 0.10.1 for the correction"}, "notes": ["Charges from +4 to −2 were calculated, in a supercell of 168 atoms whose images lie 11.4 Å apart. There, at one mean-value k-point, away from Γ, VASP relaxed 24 defect structures with PBEsol, and then, with r²SCAN, the best at each charge that the defect held. A relaxation stops, often at its first step in the second functional, once it is predicted to gain under 4 meV more in the first or 8 meV in the second, and that gain is counted. One that runs out of steps may have up to 50 meV left. The size correction (after Kumagai and Oba) uses a static permittivity of 25 to 42 by axis. Of three sites it is on the one that is lowest at a charge of 0, by 0.43 and 1.46 eV in PBEsol. Its other charges were started only there, and on another site its levels may differ. Of the 40 sites that O has, only three were calculated.", "No charge more positive than +4 was calculated, though it may reach one, so a level may be missing. An electron that might trap itself beside it wasn't sought. Only the nearest neighbours are listed, so longer bonds may be left out.", "In such a compound of Nb, HSE06's gap may be too wide as well as too narrow, and the levels' depths err with it.", "The remaining notes are on the crystal's structure and ground state.", "The gap in r²SCAN is typically 20 to 30% too narrow, by our tests."], "caution": "Some of these results are doubtful; see the notes after them.", "values": {"host_band_gap_eV": 3.05, "stable_charges": null, "transition_levels": [{"charges": "+4/+2", "above_valence_band_eV": 1.85, "below_conduction_band_eV": 1.2}, {"charges": "+2/0", "above_valence_band_eV": null, "below_conduction_band_eV": null}]}, "structure": {"cell": {"a": 3.809, "b": 14.487, "c": 15.202, "alpha": 104.89, "beta": 97.24, "gamma": 97.51}, "sites": [["Nb", "1a", 0, 0, 0], ["Nb", "1a", 0.008, 0.8072, 0.262], ["Nb", "1a", 0.0754, 0.6235, 0.5349], ["Nb", "1a", 0.1689, 0.0757, 0.2613], ["Nb", "1a", 0.2097, 0.8895, 0.5351], ["Nb", "1a", 0.3432, 0.1587, 0.5313], ["Nb", "1a", 0.423, 0.1159, 0.7341], ["Nb", "1a", 0.5553, 0.3851, 0.7303], ["Nb", "1a", 0.6019, 0.1988, 0.0042], ["Nb", "1a", 0.688, 0.651, 0.7304], ["Nb", "1a", 0.7101, 0.4674, 0.0036], ["Nb", "1a", 0.768, 0.2745, 0.2655], ["Nb", "1a", 0.8255, 0.9214, 0.733], ["Nb", "1a", 0.8357, 0.7285, -0.0005], ["Nb", "1a", 0.928, 0.5461, 0.266], ["Nb", "1a", 0.9405, 0.3532, 0.5325], ["O", "1a", 0.0117, 0.481, 0.5476], ["O", "1a", 0.0267, 0.3696, 0.6881], ["O", "1a", 0.0755, 0.1592, 0.9925], ["O", "1a", 0.0913, 0.0523, 0.1314], ["O", "1a", 0.1092, 0.9524, 0.2643], ["O", "1a", 0.1387, 0.871, 0.4155], ["O", "1a", 0.1511, 0.7612, 0.5462], ["O", "1a", 0.1703, 0.6519, 0.6942], ["O", "1a", 0.2131, 0.4517, 0.9858], ["O", "1a", 0.2555, 0.2392, 0.2746], ["O", "1a", 0.2619, 0.1178, 0.4089], ["O", "1a", 0.3082, 0.0476, 0.5731], ["O", "1a", 0.3274, 0.9517, 0.7067], ["O", "1a", 0.3563, 0.7397, 0.9881], ["O", "1a", 0.4061, 0.5345, 0.2771], ["O", "1a", 0.4386, 0.3228, 0.5587], ["O", "1a", 0.4579, 0.227, 0.6925], ["O", "1a", 0.5049, 0.1567, 0.8565], ["O", "1a", 0.5127, 0.0353, 0.9908], ["O", "1a", 0.5456, 0.8228, 0.2799], ["O", "1a", 0.5936, 0.6226, 0.571], ["O", "1a", 0.614, 0.5133, 0.7192], ["O", "1a", 0.6228, 0.4037, 0.85], ["O", "1a", 0.6622, 0.3221, 1.0011], ["O", "1a", 0.677, 0.2222, 0.134], ["O", "1a", 0.6936, 0.1153, 0.273], ["O", "1a", 0.7388, 0.905, 0.5773], ["O", "1a", 0.7534, 0.7935, 0.7177], ["O", "1a", 0.7692, 0.695, 0.8523], ["O", "1a", 0.7851, 0.5934, 0.9846], ["O", "1a", 0.8139, 0.5069, 0.1333], ["O", "1a", 0.8325, 0.3995, 0.2702], ["O", "1a", 0.8555, 0.3051, 0.4093], ["O", "1a", 0.869, 0.1975, 0.5442], ["O", "1a", 0.8972, 0.0771, 0.7213], ["O", "1a", 0.9118, 0.9694, 0.8561], ["O", "1a", 0.9329, 0.8749, 0.9952], ["O", "1a", 0.9397, 0.7677, 0.1322], ["O", "1a", 0.9814, 0.6812, 0.2809], ["O", "1a", 0.9927, 0.5796, 0.4129]], "relaxed_in": "r²SCAN", "starting_structure": "a calculated one from the Materials Project"}, "ground_state": {"method": "r²SCAN", "program": "our DFT code", "energy_above_hull_meV_per_atom": 0, "magnetic_order": "none"}, "notes_on_the_results": {"notes": ["VASP then ran HSE06 on five of the defect's structures and on the perfect cell, with the atoms held. Those are the states that were stable in r²SCAN or might become so, and the hybrid hasn't tested any other charge. The valence-band top is the perfect cell's highest level, moved by r²SCAN's step from its k-point to the true top, and the gap of 3.0 eV is HSE06's by our DFT code.", "As the Fermi level rises through the gap, the defect's charge seems to go from +4 to +2, then 0. (+4/+2) lies 1.85 eV above the valence-band top and 1.20 eV below the conduction-band bottom. It takes more than one electron at once (negative U), and there the charge +3 lies 0.67 eV higher. (+2/0) isn't settled: at a charge of +1, its electron might trap itself in so polar a crystal, and no distortion that would trap it was calculated. Whatever that state's energy, the charges +2 and 0 cross 2.21 eV above the valence-band top and 0.84 eV below the conduction-band bottom. The charge of 0 may not be stable at all, since the state at a charge of +1 may lie lower. No negative state was found to be stable in the gap.", "Counting from the valence-band top, the study from r²SCAN's energies, in the same gap, has (+4/+2) at 1.72 eV; (+2/0) unsettled at 2.20 eV.", "At a charge of 0, it has 2 Nb at 2.13 to 2.56 Å, where O had 2 Nb at 1.75 to 2.24 Å, and lies 0.5 Å off the site. At a charge of +2, it has 1 O at 1.65 Å, where O had 1 Nb at 1.75 Å (of which 1 Nb is now 2.43 Å away), and lies 1.3 Å off the site. At a charge of +4, it has 2 O at 1.62 Å, where O had 1 Nb at 1.75 Å (of which 1 Nb is now 2.87 Å away), and lies 1.6 Å off the site.", "At a charge of +4, HSE06 leaves a force of 0.9 eV/Å, net of any in the perfect cell, on an atom, so that state might gain up to some tenths of an eV by relaxing.", "These further numbers aren't settled. By HSE06's own states, at +4, +3, +2, +1 and 0, (+2/+1) lies 0.06 eV inside the conduction band.", "Another form of this crystal is 4 meV per atom lower, so this one may be unstable to a distortion that this supercell can't hold."], "on_the_method": {"known_error": "This sort of defect wasn't checked systematically, but donors' levels deeper than 0.1 eV were 0.3 eV from measured ones on average, and anion vacancies' 0.5 eV."}}, "run_times": {"this_property": ["Our DFT code, r²SCAN single point, 2 runs (56 atoms): 33 s (16 k-points) and 87 s (56 k-points) on 16 vCPUs (Intel Xeon).", "Our DFT code, HSE06 single point with band energies (56 atoms, 10 k-points, bands at 3 k-points): 11 min on 32 vCPUs (Intel Xeon).", "Our DFT code, r²SCAN single point with band energies (56 atoms, 24 k-points, bands at 4 k-points): 13 s on 16 vCPUs (AMD EPYC).", "Our DFT code, r²SCAN DFPT Γ-point phonons, permittivity and Born charges with their ground state (56 atoms, 24 k-points, further k-points of its own for the field's response): 20 min on 16 vCPUs (AMD EPYC).", "pydefect, finite-size charge corrections, 30 runs: 2 to 20 s each on 4 vCPUs, summing to 2.1 min.", "Its runs, timed or not, include those on the perfect crystal, and the semilocal search for the defect's structures."]}}